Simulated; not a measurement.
{"material": "amorphous Si₂₂Ge₁₉As₇Se₅₂", "nominal_atomic_percent": {"As": 7.0, "Ge": 19.0, "Se": 52.0, "Si": 22.0}, "how_its_cells_were_made": "A learned potential (a NEP) cooled 6 melts of about 100 atoms (starting temperature 1200 K) at 0.7 K/ps, under 0.3 GPa, and another, PET-MAD, annealed them. VASP, in r²SCAN+rVV10 without spin, then relaxed each glass's atoms and volume at 0 K. The melts were cooled under a load, which was chosen to bring six trial glasses near their measured densities. So fast a quench leaves more disorder than a real glass has, and the composition may really crystallise or unmix.", "cell": "Number 5 of 6. One cell's values scatter about the glass's.", "atoms_in_the_cell": {"As": 6, "Ge": 19, "Se": 51, "Si": 22}, "structure": {"method": "A learned potential's quench, last relaxed in r²SCAN+rVV10 by our DFT code.", "cubic_cell_side_angstrom": 14.055, "positions_angstrom": {"As": [[9.97, 1.09, 9.76], [1.89, 0.72, 2.44], [11.82, 6.52, 9.06], [2.56, 5.21, 4.41], [7.47, 13.37, 2.2], [6.22, 4.03, 5.32]], "Ge": [[1.83, 11.53, 2.58], [2.41, 4.42, 2.11], [13.6, 8.16, 8.7], [8.41, 13.11, 6.39], [7.85, 5.13, 6.98], [9.22, 12.75, 8.71], [3.82, 2.36, 2.23], [0.17, 2.12, 4.77], [2.54, 2.98, 5.6], [13.22, 5.93, 5.39], [6.97, 1.37, 3.5], [8.83, 1.21, 5.1], [7.96, 4.88, 3.6], [13.77, 12.53, 1.55], [7.44, 11.57, 9.92], [13.62, 6.4, 2.71], [4.82, 2.11, 4.52], [12.99, 10.45, 8.11], [10.71, 10.75, 9.05]], "Se": [[9.38, 8.75, 8.59], [6.69, 1.1, 7.65], [6.21, 12.23, 5.8], [7.7, 8.61, 12.25], [13.42, 3.77, 6.38], [11.11, 10.02, 11.36], [0.87, 8.16, 10.65], [8.37, 8.43, 4.83], [3.29, 3.9, 7.71], [13.59, 4.9, 9.52], [2.85, 6.54, 1.06], [5.35, 10.04, 2.87], [2.1, 11.55, 10.42], [9.29, 5.42, 13.32], [9.07, 10.05, 1.42], [11.2, 6.2, 2.22], [1.63, 0.55, 12.83], [5.58, 5.39, 12.48], [3.38, 11.65, 0.6], [12.88, 13.33, 10.81], [7.57, 4.29, 9.26], [11.23, 6.46, 6.73], [10.73, 1.04, 3.62], [0.87, 1.58, 9.43], [9.57, 3.08, 6.52], [0.07, 11.16, 13.37], [1.88, 9.26, 3.63], [2.43, 10.71, 7.05], [5.27, 12.41, 9.57], [4.96, 7.66, 5.88], [3.82, 8.4, 12.39], [5.93, 7.81, 9.36], [12.5, 10.53, 2.23], [5.96, 6.47, 2.68], [0.93, 7.36, 6.76], [4.47, 1.89, 10.58], [10.08, 11.71, 4.85], [2.07, 4.79, 11.85], [0.07, 4.03, 2.12], [8.06, 12.47, 12.05], [12.88, 6.71, 13.11], [10.96, 13.06, 13.8], [12.95, 10.32, 5.71], [4.82, 1.22, 0.34], [7.53, 3.11, 1.98], [13.45, 0.15, 6.21], [2.82, 13.17, 4.01], [11.64, 2.99, 0.08], [3.21, 0.19, 7.28], [8.03, 1.95, 12.95], [10.79, 3.32, 10.64]], "Si": [[8.63, 10.33, 3.67], [6.21, 8.3, 4.09], [6.77, 11.65, 3.69], [9.88, 3.31, 12.68], [8.09, 0.52, 11.17], [6.07, 0.47, 9.81], [4.82, 5.73, 4.62], [5.78, 7.52, 11.65], [7.64, 9.17, 10.03], [0.2, 6.06, 11.36], [9.75, 13.17, 3.0], [3.48, 6.21, 12.98], [1.0, 9.5, 5.72], [8.45, 2.38, 8.45], [12.12, 11.79, 12.31], [11.39, 5.26, 0.18], [3.0, 13.89, 0.51], [0.92, 11.79, 8.46], [0.95, 14.04, 7.78], [0.81, 12.77, 11.83], [10.71, 11.65, 1.51], [3.04, 1.91, 8.77]]}}, "density": {"method": "The volume that VASP's r²SCAN+rVV10 gave after the learned potential's quench.", "known_error": "It was about 4% under the measured density in 32 chalcogenide glasses and films.", "g_per_cm3": 3.87}, "thermal_conductivity": {"method": "Calculated by the harmonic theory of Allen and Feldman, in r²SCAN+rVV10 without spin, by our plane-wave PAW DFT code. That relaxed the cell's atoms again at its volume, to 0.003 eV/Å, and found its force constants by perturbation theory, at 300 eV and Γ. They were interpolated to 4×4×4 wavevectors, with the long-ranged forces of the Born charges. A mode's diffusivity sums its couplings to the others by the heat flux, and we gave that sum's delta function a Gaussian's standard deviation of 0.51 meV, which is four spacings of the lower half of the modes. The modes have Bose–Einstein statistics, and the structure is frozen at every temperature. Anharmonicity, the long free paths of sound waves, any electrons' heat and a film's interfaces are left out.", "known_error": "It usually reads low, and it failed its check on changes. For about 35 chalcogenide glasses and films at room temperature, it gave a median of about 0.75 of the measured value, and 0.6 to 1.15 for eight in ten. Most bulk selenides read about 0.7, as did Ge₂Sb₂Te₅, the best-measured film, while one laboratory's films and two Te-rich glasses mostly read high. It followed the changes among bulk Ge–Ga–Se glasses, but among like tellurides it did worse than assuming none. Other temperatures are unchecked, and many such glasses soften or crystallise below 600 K.", "at_300_k_w_per_m_k": 0.167, "along_x_y_and_z_at_300_k_w_per_m_k": [0.165, 0.173, 0.164], "by_temperature_w_per_m_k": {"100 K": 0.143, "150 K": 0.155, "200 K": 0.161, "250 K": 0.165, "300 K": 0.167, "400 K": 0.17, "500 K": 0.171, "600 K": 0.171}}, "dielectric_response": {"method": "Perturbation theory in r²SCAN+rVV10 by our DFT code, on one shifted k-point, with the ions' part from the harmonic modes at Γ. One soft mode can dominate that part in a cell.", "known_error": "These weren't checked against measurements, and defect levels in a quenched cell's gap can inflate them. In 99 chalcogenide cells the electronic constant was a median 6% above that of a method in VASP, and the static one 9%.", "electronic_dielectric_constant": 6.99, "static_dielectric_constant": 10.2, "mean_born_charges_e": {"As": -0.27, "Ge": 1.38, "Se": -1.4, "Si": 2.12}}, "run_times": ["r²SCAN+rVV10 relaxation, perturbation theory with a field and Allen–Feldman sums in our DFT code (98 atoms): 739 s on 16 vCPUs (AMD EPYC)."]}